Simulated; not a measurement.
{"formula": "KTlSrCl6", "space_group": "P-31c", "property": "Bader charges", "method": {"name": "r²SCAN+rVV10, with Bader's analysis of the density", "program": "our DFT code", "known_error": "In our tests on over 100 crystals, our DFT code's and VASP's mean charges of an element differed by 0.01 e in the median, and by about 0.3 e at most, in perchlorates, where our DFT code's match a calculation with all the electrons."}, "notes": ["A Bader charge is not an oxidation state: in a salt it's usually smaller, and in an alloy it also counts how the atoms share the space.", "Our own script averages the atoms' charges, and gives any maximum of the density on a bond between two like atoms of a non-metal or metalloid to those atoms.", "The values leave out spin–orbit coupling.", "The remaining notes are on the crystal's structure and ground state.", "The gap of a halide in r²SCAN+rVV10 is typically 25 to 35% too narrow, by our tests."], "values": {"mean_charges_e": {"K": 0.87, "Tl": 1.41, "Sr": 1.64, "Cl": -0.65}, "mean_basin_volumes_Å3": {"K": 21.7, "Tl": 17.6, "Sr": 19.2, "Cl": 36.0}}, "structure": {"cell": {"a": 7.191, "c": 12.611}, "sites": [["K", "2b", 0, 0, 0], ["Tl", "2c", "1/3", "2/3", 0.25], ["Sr", "2d", "2/3", "1/3", 0.25], ["Cl", "12i", 0.0302, 0.3789, 0.1304]], "relaxed_in": "r²SCAN+rVV10", "starting_structure": "a calculated one from the Alexandria database"}, "ground_state": {"method": "r²SCAN+rVV10", "program": "our DFT code", "energy_above_hull_meV_per_atom": 43, "magnetic_order": "none"}, "notes_on_the_results": {"notes": ["The basins leave out 3% of the cell, where the density is under 0.001 electrons per bohr³."]}, "run_times": {"this_property": ["Our DFT code, r²SCAN+rVV10 single point with Bader charges (18 atoms, 75 k-points): 7 s on 16 vCPUs (AMD EPYC)."]}}